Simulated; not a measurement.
{"reaction": "[Y(C₂O₄)(H₂O)₇]⁺ ⇌ [Y(C₂O₄)(OH)(H₂O)₅] + H₂O + H⁺", "what": "Loss of a proton from Y(III) with 1 × oxalate, at a net charge of +1", "ligand": {"name": "oxalate", "as_a_neutral_molecule": "C₂H₂O₄", "SMILES_without_its_movable_protons,_and_with_its_donors_numbered": "[O-:1]C(=[O:2])C([O-:3])=[O:4]"}, "about": "An equilibrium in water at 25 °C and infinite dilution, of the sort that decides what wet etches, cleans and polishes dissolve and keep in solution. A complex here has one central atom, and is given in its lowest form found, with whatever number of bound waters that has. Ions and ligands are crossed to fill series, so many of these species would really precipitate, polymerise or react further, or form too slowly to be seen, and none of that is considered.", "series": ["Loss of a proton from M(III) with 1 × oxalate, at a net charge of +1", "Loss of a proton from Y(III) with 1 × L, at a net charge of +1", "Loss of a proton from Y(III) with n × oxalate, at a net charge of +3 − 2n", "Loss of a proton from Y(III) with 1 × oxalate, at a net charge of q"], "method": {"solvent": "There are two models of the water, both inside a continuum. The fuller one gives each solute 12 explicit outer waters, beyond any that are bound to its centre. The other has no outer waters. The continuum has no hydrogen bonds, and hydrates small or highly charged ions too weakly, so without outer waters a reaction that neutralises charge is often too favourable by many powers of ten.", "structures": "The learned potential OrbMol-v2, with a cheap continuum and corrections from DFT, searched the number of bound waters, the donors, the protons' places, the shape and the conformation. The lowest forms were then relaxed in B3LYP-D4 by PySCF, in C-PCM water with SMD's radii, with def2-SVP on H to F, def2-TZVP on heavier atoms (less the main groups' f functions), and diffuse functions on N, chalcogens and halogens. They were ranked by their free energy in ωB97M-V, the main method, less 8 kJ/mol for each bound water, which is our estimate of its gain from outer waters. The lowest was given outer waters, as were any close second and any likely form with one or two more bound waters, which may last only among outer ones. The lowest of those was then taken, by that method and the potential's vibrations, or by DFT's own where those were in doubt. It's used in every method. The model with no outer waters uses the form from which that cluster was begun, which needn't be its own lowest. Except under its clusters, a species is described below as it is with no outer waters.", "outer_waters": "The learned potential searched about 250 arrangements of the outer waters on that form, and B3LYP-D4 relaxed the whole of the likeliest cluster in which the solute keeps its protons and ligands. Its vibrations are from one-sided differences of DFT's forces, less the potential's estimate of their anharmonic error. A solute X has the chemical potential of X(H₂O)₁₂, less that of (H₂O)₁₂ at a twelfth of the liquid's concentration. One minimum so stands for the liquid's many arrangements. Bound waters may come off as it relaxes, which leaves more than 12 outer ones, and those further ones are subtracted at water's own chemical potential. The solute's conformation isn't searched again among the waters, so it may keep an inner hydrogen bond that they would really open. A free ligand, or an ion with only water's ligands, usually has the mean of two or three independent searches. Any CCSD(T) value with outer waters is ωB97M-V's, plus what CCSD(T) changes in the reaction without them, in which each proton is for this counted as H₃O⁺ less H₂O. There is none if a species has another form among the waters.", "free_energies": "All methods share the terms for nuclear motion: a rigid rotor with B3LYP-D4's unscaled harmonic vibrations, from differences of its forces, with Grimme's free-rotor entropy for modes under about 100 cm⁻¹. Small imaginary wavenumbers, which waters' nearly free turns often give, count as real. The terms include the spin's multiplicity and the symmetry number, which for a complex and its clusters is that of its donors on the nearest ideal polyhedron, halved if it's chiral and its ligand isn't. A linear complex has the whole molecule's, if that is larger. Other forms, conformers and orbital degeneracy aren't counted. Solutes are at 1 mol/L, and water is the pure liquid.", "energies": "Final energies are single points by PySCF, in the def2-TZVPD basis with density fitting, in SMD's continuum of water at 25 °C, with SMD18's radii for Br and I and at least 2 Å for each metal. Elements past Kr have def2's scalar-relativistic core potentials, and there is no other relativity, no spin–orbit coupling and no counterpoise correction. The second continuum is C-PCM, with 1.2 times the van der Waals radii (1.32 Å for H, and at least 2.4 Å for metals) and no surface tensions. The values in a vacuum are on the same structures. There most ions with two or more negative charges don't bind their last electrons, which only the basis holds in.", "water": "With outer waters, a water molecule's chemical potential is the step from (H₂O)₁₂ to (H₂O)₁₃, by the means of about 16 searches of each. Without them, it's that of one molecule in the continuum, at 55.34 mol/L.", "protons": "With outer waters, the proton's chemical potential is calculated, as the step from (H₂O)₁₂ to H⁺(H₂O)₁₂. Without them it isn't calculated: its hydration free energy is −1112.5 kJ/mol, which Tissandier and colleagues derived from measurements (as given by Kelly, Cramer and Truhlar, J. Phys. Chem. B 111, 408).", "properties": "Charges, spins and Wiberg's bond orders are of ωB97M-V's orbitals in SMD, in intrinsic atomic orbitals that are built on the free atoms' Hartree–Fock orbitals. The frontier levels are that calculation's too, where the lowest empty one is often a diffuse state, and the dipole is about the centre of mass.", "tests": "Of 464 species that were searched again with twice the starts, 13 came out over 14 kJ/mol lower with outer waters, which is 2.5 powers of ten in a constant, and 13 as much higher. The largest fall was 25 kJ/mol. Of 925 searches of outer waters on ions that had several, 1 ended over 25 kJ/mol above their middle one, or the lower of two. Such a stray is left out, but wouldn't be noticed in a complex with a ligand, which nearly always has only one. In 189 reactions with no outer waters, ωB97M-V/def2-QZVPPD was 2.9 kJ/mol from the main method on average (4.2% of their free energies' mean size). In 189 reactions with no outer waters, ωB97M-V by Psi4 was 0.9 kJ/mol from the main method on average (1.3% of their free energies' mean size).", "runs": "The runs below include those on rival forms, whose warnings needn't apply to the forms that are used."}, "results": [{"model": "with 12 outer waters", "equation": "[Y(C₂O₄)(H₂O)₇]⁺ ⇌ [Y(C₂O₄)(OH)(H₂O)₅] + H₂O + H⁺", "known_error": "Against 183 pKa values of complexes and oxoacids that were measured, or follow from measured constants, ωB97M-V's values with 12 outer waters were 1.6 powers of ten off on average (26% of their mean size), with a mean error of −0.3. The other methods' average misses were: PBE0-D3(BJ) 2.2, r²SCAN-D4 2.6, CCSD(T) 2.1 (on 81). Between like-charged cases that differ only in the ion or the ligand, the 1548 changes were off by 55% of their measured mean size, and 90% of the 1221 of a power of ten or more had the right sign. Within one oxidation state, the 563 changes were off by 80% of their measured mean size, and 85% of the 362 of a power of ten or more had the right sign. The check of ωB97M-V, whose marks were 2 powers of ten, 50% and 85%, was missed. For the 50 with this case's charges, the mean error was −0.1, with a standard deviation of 2.5. Too few have this ion or this ligand to give an error for those.", "scatter": "Independent searches of one solute's outer waters scatter by about 6 kJ/mol, which here is a standard deviation of about 1.4 in the value.", "pKa": {"ωB97M-V": 7.6, "PBE0-D3(BJ)": 3.6, "r²SCAN-D4": 4.6}, "agreement": "The 3 methods agree in sign, and span 4.0, or 53% of ωB97M-V's value. They share the structures and the model of the water, whose errors aren't in that spread."}, {"model": "with no outer waters", "equation": "[Y(C₂O₄)(H₂O)₇]⁺ ⇌ [Y(C₂O₄)(OH)(H₂O)₅] + H₂O + H⁺", "known_error": "Against 184 pKa values of complexes and oxoacids that were measured, or follow from measured constants, ωB97M-V's values with no outer waters were 3.7 powers of ten off on average (61% of their mean size), with a mean error of −1.6. The other methods' average misses were: PBE0-D3(BJ) 3.7, r²SCAN-D4 3.6, LC-ωPBE-D3(BJ) 3.8, CCSD(T) 4.3 (on 98). Between like-charged cases that differ only in the ion or the ligand, the 1583 changes were off by 91% of their measured mean size, and 87% of the 1256 of a power of ten or more had the right sign. Within one oxidation state, the 564 changes were off by 118% of their measured mean size, and 85% of the 363 of a power of ten or more had the right sign. The check of ωB97M-V, whose marks were 2 powers of ten, 50% and 85%, was missed. For the 50 with this case's charges, the mean error was −2.6, with a standard deviation of 3.1. Too few have this ion or this ligand to give an error for those.", "pKa": {"ωB97M-V": 6.0, "PBE0-D3(BJ)": 7.4, "r²SCAN-D4": 7.1, "LC-ωPBE-D3(BJ)": 7.7}, "agreement": "The 4 methods agree in sign, and span 1.7, or 28% of ωB97M-V's value. They share the structures and the model of the water, whose errors aren't in that spread.", "in_another_continuum": {"ωB97M-V in C-PCM": 4.5}}], "free_energy's_parts_kJ_per_mol": {"ωB97M-V energy in a vacuum": 1001.6, "ωB97M-V SMD solvation": 234.8, "the protons' cited hydration": -1112.5, "B3LYP-D4 nuclear motion, with spin and symmetry": -89.5, "total with no outer waters": 34.3, "ωB97M-V change to the model with outer waters": 8.8, "total with 12 outer waters": 43.1}, "species": [{"species": "[Y(C₂O₄)(H₂O)₇]⁺", "spin": "singlet", "coordination_number": 9, "shape": "tricapped trigonal prismatic", "bonds_to_the_centre": [{"donor": "carboxyl O of C₂O₄", "B3LYP-D4_lengths_Å": [2.332, 2.364], "ωB97M-V_bond_orders": [0.38, 0.35]}, {"donor": "H₂O", "B3LYP-D4_lengths_Å": [2.434, 2.45, 2.453, 2.455, 2.478, 2.49, 2.521], "ωB97M-V_bond_orders": [0.3, 0.29, 0.29, 0.29, 0.27, 0.26, 0.25]}], "ωB97M-V_charges_e": {"Y": 1.41, "C₂O₄": -1.51, "H₂O, on average": 0.16}, "most_positive_proton": {"on": "O", "ωB97M-V_charge_e": 0.43, "B3LYP-D4_bond_length_Å": 0.969}, "ωB97M-V_levels_eV": {"highest filled": -9.694, "lowest empty": 0.408}, "ωB97M-V_dipole_D": 32.29, "ωB97M-V_SMD_solvation_energy_kJ_per_mol": -610.4, "B3LYP-D4_zero_point_energy_kJ_per_mol": 515.2, "symmetry_number": 0.5, "searched": {"relaxations by the learned potential": 220, "constitutions ranked by DFT": 32, "forms that DFT began to relax": 9}, "other_forms": [{"form": "[Y(C₂O₄)(H₂O)₆]⁺", "spin": "singlet", "shape": "square antiprismatic", "donors": {"carboxyl O of C₂O₄": 2, "H₂O": 6}, "free_energy_above_it_with_no_outer_waters_kJ_per_mol": {"ωB97M-V": -16.1, "PBE0-D3(BJ)": -22.8, "r²SCAN-D4": -15.2, "LC-ωPBE-D3(BJ)": -23.4}}, {"form": "[Y(C₂O₄)(H₂O)₅]⁺", "spin": "singlet", "shape": "capped trigonal prismatic", "donors": {"carboxyl O of C₂O₄": 2, "H₂O": 5}, "free_energy_above_it_with_no_outer_waters_kJ_per_mol": {"ωB97M-V": -11.6, "PBE0-D3(BJ)": -24.0, "r²SCAN-D4": -8.7, "LC-ωPBE-D3(BJ)": -25.3}}], "B3LYP-D4_harmonic_wavenumbers_cm⁻¹": "50i 43 49 53 64 89 99 106 114 118 130 136 140 144 155 162 165 173 182 191 194 207 209 218 226 240 241 250 259 264 269 277 304 317 342 349 358 376 380 426 460 474 489 494 496 522 541 581 595 601 774 866 901 1334 1444 1558 1560 1561 1570 1574 1580 1589 1657 1663 3753 3755 3756 3758 3762 3764 3765 3829 3832 3837 3841 3842 3845 3846", "B3LYP-D4_atoms_Å": "Y 0.000 0.000 0.000; O 1.617 -1.711 -0.211; C 1.415 -2.717 -0.965; O 2.177 -3.683 -1.117; C 0.060 -2.673 -1.756; O -0.654 -1.641 -1.523; O -0.227 -3.597 -2.528; O 1.860 0.323 1.536; O -0.389 -1.726 1.699; O -1.023 1.227 1.858; O 0.612 2.445 0.064; O -2.424 -0.514 0.244; O -1.224 1.325 -1.700; O 1.494 0.478 -1.889; H 2.637 -0.209 1.299; H 2.196 1.192 1.803; H -1.089 -1.588 2.355; H 0.390 -2.011 2.200; H -0.508 1.995 2.148; H -1.272 0.749 2.664; H 0.232 2.898 -0.706; H 1.560 2.648 0.036; H -3.023 0.245 0.326; H -2.728 -1.003 -0.538; H -2.112 1.603 -1.425; H -1.364 0.817 -2.515; H 1.765 1.393 -2.061; H 2.313 -0.041 -1.869", "forms_compared_with_outer_waters": {"about": "Each is from its own search, and as DFT left it. Their free energies are by ωB97M-V and the learned potential's vibrations, and are unsure by about 10 kJ/mol. ", "forms": [{"form": "[Y(C₂O₄)(H₂O)₇]⁺", "spin": "singlet", "shape": "capped square antiprismatic", "donors": {"carboxyl O of C₂O₄": 2, "H₂O": 7}, "free_energy_kJ_per_mol": 0}, {"form": "[Y(C₂O₄)(H₂O)₆]⁺", "spin": "singlet", "shape": "dodecahedral", "donors": {"carboxyl O of C₂O₄": 2, "H₂O": 6}, "free_energy_kJ_per_mol": 4}]}, "its_clusters_with_outer_waters": [{"hydrogen_bonds_given_to_the_outer_waters": 13, "hydrogen_bonds_taken_from_them": 7, "ωB97M-V_charge_on_them_e": 0.39, "B3LYP-D4_bonds_to_the_centre_Å": {"carboxyl O of C₂O₄": [2.387, 2.417], "H₂O": [2.387, 2.421, 2.423, 2.463, 2.517, 2.542, 2.584]}, "ωB97M-V_chemical_potential_less_that_with_no_outer_waters_kJ_per_mol": -26.8}], "the_first_cluster's_B3LYP-D4_atoms_Å": "Y 0.000 0.000 0.000; O 1.374 -1.985 -0.105; C 1.135 -2.894 -0.959; O 1.942 -3.755 -1.349; C -0.298 -2.839 -1.559; O -0.899 -1.734 -1.372; O -0.761 -3.830 -2.150; O 1.875 0.241 1.456; O -0.610 -1.544 1.765; O -0.841 1.473 1.860; O 0.760 2.463 -0.183; O -2.443 -0.030 0.311; O -1.146 1.217 -1.916; O 1.638 0.132 -1.777; H 2.783 -0.052 1.183; H 1.976 1.110 1.898; H -1.149 -1.160 2.493; H 0.150 -2.004 2.181; H -0.154 1.957 2.358; H -1.384 0.977 2.513; H -0.053 3.002 -0.260; H 1.300 2.677 -0.978; H -2.924 0.775 0.074; H -3.035 -0.782 0.065; H -1.625 1.942 -1.462; H -1.843 0.635 -2.309; H 1.941 1.003 -2.118; H 2.421 -0.460 -1.788; O -0.062 2.558 -4.097; H -0.593 3.358 -4.230; H -0.501 2.078 -3.354; O -3.473 -4.041 -1.792; H -2.510 -3.945 -2.003; H -3.927 -3.931 -2.641; O -4.218 -2.033 -0.125; H -5.033 -1.679 -0.513; H -3.944 -2.779 -0.725; O 3.846 -1.632 -1.752; H 3.420 -2.511 -1.666; H 4.492 -1.714 -2.470; O -1.950 3.141 -0.056; H -1.778 2.665 0.787; H -2.477 3.922 0.164; O -4.343 -1.825 2.660; H -4.318 -1.955 1.683; H -5.248 -1.538 2.852; O 2.127 2.713 -2.538; H 1.430 2.813 -3.235; H 2.927 3.158 -2.853; O -2.297 -0.236 3.493; H -2.211 -0.328 4.453; H -3.102 -0.756 3.233; O -2.811 -0.696 -2.965; H -3.675 -0.738 -2.527; H -2.222 -1.262 -2.409; O 4.365 -0.529 0.716; H 4.703 -1.218 1.307; H 4.265 -0.970 -0.161; O 1.569 2.818 2.391; H 1.442 3.000 1.432; H 2.118 3.531 2.748; O 1.790 -2.855 2.465; H 1.913 -2.573 1.531; H 2.355 -2.259 2.978"}, {"species": "[Y(C₂O₄)(OH)(H₂O)₅]", "spin": "singlet", "coordination_number": 8, "shape": "dodecahedral", "bonds_to_the_centre": [{"donor": "carboxyl O of C₂O₄", "B3LYP-D4_lengths_Å": [2.324, 2.348], "ωB97M-V_bond_orders": [0.38, 0.36]}, {"donor": "OH", "B3LYP-D4_lengths_Å": [2.193], "ωB97M-V_bond_orders": [0.64]}, {"donor": "H₂O", "B3LYP-D4_lengths_Å": [2.448, 2.469, 2.473, 2.484, 2.499], "ωB97M-V_bond_orders": [0.28, 0.27, 0.26, 0.26, 0.25]}], "ωB97M-V_charges_e": {"Y": 1.37, "C₂O₄": -1.52, "H₂O, on average": 0.15, "OH": -0.59}, "most_positive_proton": {"on": "O", "ωB97M-V_charge_e": 0.431, "B3LYP-D4_bond_length_Å": 0.97}, "ωB97M-V_levels_eV": {"highest filled": -9.652, "lowest empty": 0.519}, "ωB97M-V_dipole_D": 26.08, "ωB97M-V_SMD_solvation_energy_kJ_per_mol": -344.8, "B3LYP-D4_zero_point_energy_kJ_per_mol": 412.7, "symmetry_number": 0.5, "searched": {"relaxations by the learned potential": 220, "constitutions ranked by DFT": 32, "forms that DFT began to relax": 9}, "other_forms": [{"form": "[Y(C₂O₄)(OH)(H₂O)₄]", "spin": "singlet", "shape": "pentagonal bipyramidal", "donors": {"carboxyl O of C₂O₄": 2, "H₂O": 4, "OH": 1}, "free_energy_above_it_with_no_outer_waters_kJ_per_mol": {"ωB97M-V": -7.9, "PBE0-D3(BJ)": -13.0, "r²SCAN-D4": -4.8, "LC-ωPBE-D3(BJ)": -13.9}}, {"form": "[Y(C₂O₄)(OH)(H₂O)₃]", "spin": "singlet", "shape": "trigonal prismatic", "donors": {"carboxyl O of C₂O₄": 2, "H₂O": 3, "OH": 1}, "free_energy_above_it_with_no_outer_waters_kJ_per_mol": {"ωB97M-V": 8.0, "PBE0-D3(BJ)": -3.4, "r²SCAN-D4": 10.2, "LC-ωPBE-D3(BJ)": -3.5}}], "B3LYP-D4_harmonic_wavenumbers_cm⁻¹": "27 38 48 56 70 83 88 104 109 113 121 126 130 135 145 159 160 181 196 201 213 220 228 240 255 264 272 304 305 340 342 373 404 409 430 437 444 470 482 492 495 567 578 773 863 898 1330 1441 1559 1567 1573 1575 1575 1653 1656 3670 3751 3758 3760 3765 3810 3826 3834 3836 3839 3840", "B3LYP-D4_atoms_Å": "Y 0.000 0.000 0.000; O -0.252 -0.866 -2.168; C 0.333 -0.322 -3.161; O 0.252 -0.682 -4.344; C 1.225 0.917 -2.792; O 1.833 1.518 -3.688; O 1.244 1.205 -1.549; O -0.976 -0.089 2.243; O -2.091 0.953 -0.904; O -1.659 -1.832 0.088; O -0.363 2.333 0.771; O 1.939 0.732 1.397; O 1.401 -1.642 0.387; H -0.591 0.507 2.905; H -1.017 -0.959 2.671; H -2.751 1.293 -0.279; H -2.580 0.371 -1.506; H -1.425 -2.556 0.691; H -1.709 -2.243 -0.791; H 0.349 2.734 1.293; H -0.545 2.967 0.059; H 2.399 -0.126 1.330; H 2.530 1.376 0.977; H 1.249 -2.527 0.029", "forms_compared_with_outer_waters": {"about": "Each is from its own search, and as DFT left it. Their free energies are by ωB97M-V and the learned potential's vibrations, and are unsure by about 10 kJ/mol. ", "forms": [{"form": "[Y(C₂O₄)(OH)(H₂O)₅]", "spin": "singlet", "shape": "dodecahedral", "donors": {"carboxyl O of C₂O₄": 2, "H₂O": 5, "OH": 1}, "free_energy_kJ_per_mol": 0}, {"form": "[Y(C₂O₄)(OH)(H₂O)₄]", "spin": "singlet", "shape": "pentagonal bipyramidal", "donors": {"carboxyl O of C₂O₄": 2, "H₂O": 4, "OH": 1}, "free_energy_kJ_per_mol": 4}]}, "its_clusters_with_outer_waters": [{"hydrogen_bonds_given_to_the_outer_waters": 10, "hydrogen_bonds_taken_from_them": 8, "ωB97M-V_charge_on_them_e": 0.07, "B3LYP-D4_bonds_to_the_centre_Å": {"carboxyl O of C₂O₄": [2.363, 2.392], "OH": [2.246], "H₂O": [2.388, 2.451, 2.453, 2.457, 2.558]}, "ωB97M-V_chemical_potential_less_that_with_no_outer_waters_kJ_per_mol": -34.1}], "the_first_cluster's_B3LYP-D4_atoms_Å": "Y 0.000 0.000 0.000; O 1.478 0.348 1.848; C 1.785 -0.597 2.640; O 2.676 -0.558 3.506; C 0.926 -1.884 2.454; O 0.898 -2.749 3.342; O 0.271 -1.912 1.362; O 0.351 -1.964 -1.601; O 0.484 2.409 0.018; O -2.088 -1.214 -0.416; O -1.000 0.994 -2.007; O -3.115 1.888 -0.397; O -1.484 0.898 1.426; O 2.145 0.208 -1.030; H -0.119 -1.754 -2.451; H -0.092 -2.762 -1.259; H 0.692 2.738 0.921; H 1.194 2.783 -0.548; H -1.992 -2.179 -0.249; H -2.973 -0.952 -0.080; H -1.800 1.457 -1.665; H -0.427 1.673 -2.453; H -3.323 2.822 -0.248; H -2.503 1.612 0.360; H -1.125 1.590 1.999; H 2.858 0.745 -0.609; H 2.585 -0.593 -1.394; O -1.953 -3.165 3.681; H -0.981 -3.114 3.576; H -2.296 -2.298 3.343; O -2.865 -5.031 1.923; H -2.578 -5.905 2.226; H -2.548 -4.397 2.621; O -2.996 -0.775 2.811; H -2.374 -0.144 2.331; H -3.728 -0.868 2.177; O 1.241 2.927 2.639; H 2.084 3.401 2.697; H 1.489 1.982 2.506; O 0.648 2.701 -3.306; H 1.023 2.241 -4.072; H 1.419 2.937 -2.744; O 3.037 -2.219 -1.996; H 2.058 -2.334 -1.967; H 3.266 -2.222 -2.937; O 2.598 3.449 -1.457; H 3.258 2.955 -0.913; H 2.759 4.390 -1.291; O -4.597 -0.290 0.380; H -5.302 -0.560 -0.227; H -4.292 0.592 0.062; O -0.990 -1.080 -3.787; H -1.170 -0.278 -3.240; H -1.851 -1.513 -3.894; O -1.213 -3.777 0.096; H -0.651 -3.278 0.735; H -1.809 -4.326 0.658; O 4.397 1.498 2.752; H 3.773 0.806 3.082; H 4.153 2.303 3.233; O 4.138 1.754 0.050; H 5.017 1.530 -0.293; H 4.213 1.692 1.040"}], "run_times": ["a search by a learned potential (OrbMol-v2, with a cheap continuum), with single points and forces by B3LYP-D4 in C-PCM water in PySCF, 2 runs (30 to 31 atoms): 771 to 981 s each on 16 vCPUs (AMD EPYC).", "relaxation of the likeliest forms by B3LYP-D4 in C-PCM water, in PySCF, 2 runs (30 to 31 atoms): 1,228 to 1,922 s each on 16 vCPUs (AMD EPYC).", "a search by a learned potential (OrbMol-v2, with a cheap continuum), with single points by B3LYP-D4 in C-PCM water in PySCF (3 atoms): 18 s on 8 vCPUs (AMD EPYC).", "relaxation of the likeliest forms by B3LYP-D4 in C-PCM water, in PySCF (3 atoms): 17 s on 4 vCPUs (AMD EPYC).", "vibrations by B3LYP-D4 in C-PCM water, in PySCF (3 atoms): 5 s on 4 vCPUs (AMD EPYC).", "def2-TZVPD single points in PySCF, in four functionals in SMD water, and in ωB97M-V also in C-PCM and a vacuum, 5 runs (3 to 24 atoms): 11 to 1,178 s each on 4 vCPUs (AMD EPYC).", "def2-TZVPD single points in PySCF, in four functionals in SMD water, and in ωB97M-V also in C-PCM and a vacuum, 4 runs (25 to 31 atoms): 523 to 874 s each on 8 vCPUs (AMD EPYC).", "vibrations by B3LYP-D4 in C-PCM water, in PySCF, 6 runs (18 to 28 atoms): 368 to 1,782 s each on 16 vCPUs (AMD EPYC, Intel Xeon).", "a search of outer waters by a learned potential (OrbMol-v2, with a cheap continuum), 5 runs (57 to 64 atoms): 1,187 to 1,651 s each on 32 vCPUs (AMD EPYC).", "relaxation with outer waters by B3LYP-D4 in C-PCM water, in PySCF, 4 runs (60 to 64 atoms): 778 to 1,125 s each on 32 vCPUs (AMD EPYC).", "def2-TZVPD single points in PySCF, in three functionals in SMD water, 5 runs (57 to 64 atoms): 973 to 1,295 s each on 32 vCPUs (AMD EPYC, Intel Xeon).", "vibrations with outer waters by B3LYP-D4 in C-PCM water, in PySCF, 8 runs (63 to 64 atoms): 2,988 to 5,734 s each on 32 vCPUs (AMD EPYC, Intel Xeon).", "a search for forms with more bound waters by a learned potential (OrbMol-v2, with a cheap continuum), with single points by B3LYP-D4 in C-PCM water in PySCF (27 atoms): 123 s on 8 vCPUs (Intel Xeon).", "relaxation with outer waters by B3LYP-D4 in C-PCM water, in PySCF (57 atoms): 1,350 s on 16 vCPUs (AMD EPYC)."]}